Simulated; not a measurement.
{"material": "amorphous SiO₂/largely crystalline HfO₂ with an oxide layer of Mg", "family": "dipole layers between amorphous silica and largely crystalline hafnia", "design": {"dopant": "Mg", "codopant": null, "share": 50}, "added_cations_1e14_per_cm2": {"Mg": 7.26}, "method": "Learned potentials made this structure. NEP89 quenched the two films, and PET-MAD relaxed them, and then, with every mass set to 25 u, melted the middle of the stack at 5000 K, held it at 3200 K for 4.5 ps, cooled it to 1400 K in 9 ps and then to 100 K, and relaxed it. r²SCAN at 500 eV (PAW, Γ point, dipole correction) then relaxed it for up to 12 steps, towards 0.12 eV/Å. Atoms tagged 0 stayed where the potentials put them, and those tagged 2 moved as one body. A threshold shift is the vacuum step of a blank, which is the same stack with a layer of HfO₂, less this stack's.", "check_against_measurements": "This method missed its check: for six elements, differences between mean shifts were 0.32 V off, where 0.25 was allowed and predicting no change gives 0.44. That supports a large change's direction, and not its size. The other quantities are unchecked.", "limits": "There is no silicon channel, gate metal or fixed charge, and the layer was put at the interface by hand. The potentials have no explicit long-range electrostatics. PET-MAD's energies favour large dipoles more than r²SCAN's do, so it probably exaggerates differences between layers. The slab's free faces can set its gap.", "note": "This is one small glass. Its step scatters by about 0.8 V from glass to glass, so only the mean of many is a prediction. A state's shares are as the DFT code divides it among the atoms, and another division would give other shares.", "caution": "Some of these results are doubtful; see the notes after them.", "zero_of_the_shifts": "The blank only adds HfO₂ to HfO₂, which should shift nothing, yet its vacuum step lies 0.26 ± 0.05 V from that of the stack with no layer, for an unknown cause. So the zero of these shifts is unsure by about that much, and those from the blank were mostly more negative than the measured ones.", "threshold_shift_of_all_cells_V": {"mean": -0.404, "standard_error": 0.085, "cells": 128, "mean_from_the_stack_with_no_layer": -0.139}, "r2SCAN": {"vacuum_step_hafnia_less_silica_eV": -0.212, "slab_gap_eV": 3.724, "highest_filled_state_shares": {"O": 0.95, "Si": 0.0, "Hf": 0.05, "Mg": 0.0}, "lowest_empty_state_shares": {"O": 0.62, "Si": 0.19, "Hf": 0.02, "Mg": 0.17}, "threshold_shift_V": -1.414, "largest_force_left_eV_per_angstrom": 0.085, "dopants": {"Mg": {"effective_coordination_number": 3.74, "oxygen_bond_angstrom": 2.017, "share_of_its_oxygens_on_Si": 0.83, "share_of_its_oxygens_on_Hf": 0.29}}, "Si_O_Si_bridges": 38, "oxygens_on_one_Si": 20, "O_O_bonds": 0}, "structure_from_the_learned_potentials": {"cell_angstrom": [10.5, 10.5, 28.0], "elements": "O O O Si O Si Si Si O O O O O O Si O Si Si O O O O O O Si O Si O O Si Si Si O Si O O O Si Si O O O O O O O O Si O O O Si O Si O O O O O O Si O Si O Si O Si O Si O Si O O O O O O O Hf O O O O O O Hf Hf Hf O Hf O Hf O O Hf O O O O O O O O O O Hf O O Hf O O O O Hf O Hf Hf O O O O Hf O Hf O O Hf O O O Hf Hf O O Hf Hf Hf Hf O Hf Hf O O Hf Mg O Mg Mg O Mg O O Mg Mg Mg O Mg O O O", "tags": "1010001111111110011110001100010101011111001110111010111000000010011100001121121121221222111112221212112112221122111122222121122111112122222122211111111111111111", "positions_angstrom": [[5.224, 9.888, 12.324], [4.009, 0.845, 5.728], [1.507, 3.535, 12.182], [4.506, 9.771, 5.843], [3.148, 3.468, 6.196], [2.521, 4.906, 6.792], [4.053, 6.498, 9.095], [9.239, 1.964, 9.746], [6.001, 4.157, 12.053], [7.887, 9.314, 12.054], [9.535, 2.972, 13.092], [8.575, 0.718, 10.519], [3.043, 7.666, 9.365], [6.278, 8.493, 14.637], [5.819, 4.761, 13.549], [4.399, 2.02, 8.089], [7.486, 9.611, 6.035], [3.712, 1.57, 9.561], [6.222, 1.508, 12.962], [3.06, 0.177, 9.774], [8.697, 8.751, 9.697], [7.993, 0.663, 5.894], [10.472, 0.589, 6.278], [8.596, 8.468, 5.621], [4.907, 0.939, 12.129], [9.228, 5.819, 10.532], [9.773, 7.464, 6.176], [3.448, 8.718, 5.132], [9.188, 4.302, 8.306], [2.133, 0.239, 13.212], [3.411, 1.947, 6.791], [7.152, 7.15, 14.511], [0.634, 7.739, 5.287], [1.423, 3.432, 10.554], [2.069, 1.305, 7.449], [1.409, 9.67, 12.195], [1.132, 4.989, 10.117], [7.776, 9.798, 10.514], [0.307, 6.226, 10.796], [8.407, 3.2, 10.446], [2.666, 6.396, 6.084], [0.243, 10.16, 8.674], [2.744, 9.839, 14.418], [2.847, 2.94, 9.953], [0.51, 7.782, 10.156], [9.349, 5.873, 6.104], [6.298, 9.772, 9.801], [2.205, 8.448, 15.095], [0.704, 6.476, 12.333], [8.902, 1.745, 8.172], [4.98, 1.79, 10.646], [9.834, 4.478, 6.817], [4.484, 5.68, 10.417], [0.563, 2.91, 13.434], [0.296, 2.361, 10.039], [1.863, 9.152, 6.972], [10.144, 7.732, 7.753], [6.03, 9.548, 5.262], [9.42, 3.087, 6.012], [0.948, 4.583, 6.966], [9.185, 1.55, 6.572], [3.348, 5.159, 8.15], [8.411, 4.668, 9.681], [7.209, 9.273, 7.598], [2.166, 7.961, 5.858], [7.038, 3.983, 14.315], [10.144, 8.65, 9.051], [8.688, 7.542, 14.169], [1.078, 0.036, 7.334], [4.611, 9.432, 7.441], [5.838, 8.989, 8.396], [5.655, 7.423, 8.784], [0.608, 8.353, 14.875], [2.788, 7.799, 19.114], [1.659, 4.288, 22.815], [4.374, 4.873, 14.22], [5.705, 0.867, 19.238], [4.098, 0.779, 22.865], [9.252, 0.622, 16.527], [3.174, 3.889, 19.107], [1.694, 2.541, 20.859], [7.932, 7.403, 18.633], [1.658, 0.788, 22.812], [6.911, 7.782, 22.816], [8.163, 0.958, 18.239], [5.536, 4.282, 21.342], [0.288, 4.284, 21.34], [8.204, 6.031, 22.44], [0.444, 10.221, 16.953], [6.755, 2.412, 18.737], [5.839, 9.5, 17.221], [0.704, 4.111, 16.602], [7.99, 4.815, 18.216], [4.101, 4.281, 22.866], [5.536, 0.78, 21.343], [9.349, 0.784, 22.868], [1.652, 2.533, 17.23], [1.696, 9.532, 20.858], [6.536, 3.023, 16.868], [9.352, 4.283, 22.865], [1.086, 1.39, 13.753], [0.515, 4.743, 18.939], [9.667, 2.536, 21.05], [0.75, 0.817, 19.307], [0.159, 7.8, 19.129], [8.202, 9.53, 22.441], [9.672, 9.536, 21.052], [4.419, 2.53, 21.052], [7.261, 9.443, 18.501], [5.638, 7.956, 19.293], [6.946, 6.033, 20.857], [9.67, 6.033, 21.046], [2.832, 7.059, 14.511], [2.427, 2.003, 18.901], [8.573, 9.239, 16.969], [7.868, 4.228, 16.168], [8.201, 2.533, 22.443], [4.421, 9.53, 21.05], [6.947, 9.527, 20.859], [6.911, 4.285, 22.813], [1.66, 7.781, 22.809], [6.899, 10.062, 13.625], [1.697, 6.029, 20.854], [9.541, 6.158, 18.611], [7.053, 6.188, 15.839], [4.421, 6.03, 21.05], [0.285, 0.786, 21.342], [5.77, 4.234, 19.295], [4.574, 6.397, 17.605], [9.861, 5.903, 16.655], [4.178, 8.754, 17.995], [1.34, 9.479, 18.568], [9.352, 7.781, 22.862], [1.076, 4.027, 14.573], [0.288, 7.782, 21.337], [5.539, 7.78, 21.343], [2.952, 6.03, 22.438], [2.951, 2.532, 22.441], [4.101, 7.78, 22.866], [6.321, 6.067, 18.627], [2.952, 9.529, 22.44], [6.944, 2.531, 20.86], [6.908, 0.781, 22.813], [2.595, 5.72, 18.825], [2.342, 9.064, 10.495], [6.88, 5.053, 9.644], [9.568, 7.846, 15.929], [6.233, 6.18, 11.138], [3.36, 1.164, 12.598], [2.114, 5.493, 13.495], [6.459, 6.312, 13.211], [2.191, 5.444, 16.879], [10.395, 8.203, 13.093], [3.832, 5.953, 15.825], [5.233, 3.86, 10.294], [9.446, 2.958, 16.331], [7.667, 2.892, 12.715], [3.139, 0.039, 18.48], [8.299, 0.417, 14.777], [2.648, 8.537, 16.664]]}, "structure_after_r2SCAN": {"cell_angstrom": [10.5, 10.5, 28.0], "elements": "O O O Si O Si Si Si O O O O O O Si O Si Si O O O O O O Si O Si O O Si Si Si O Si O O O Si Si O O O O O O O O Si O O O Si O Si O O O O O O Si O Si O Si O Si O Si O Si O O O O O O O Hf O O O O O O Hf Hf Hf O Hf O Hf O O Hf O O O O O O O O O O Hf O O Hf O O O O Hf O Hf Hf O O O O Hf O Hf O O Hf O O O Hf Hf O O Hf Hf Hf Hf O Hf Hf O O Hf Mg O Mg Mg O Mg O O Mg Mg Mg O Mg O O O", "tags": "1010001111111110011110001100010101011111001110111010111000000010011100001121121121221222111112221212112112221122111122222121122111112122222122211111111111111111", "positions_angstrom": [[5.146, 9.887, 12.243], [4.009, 0.845, 5.728], [1.483, 3.531, 12.104], [4.506, 9.771, 5.843], [3.148, 3.468, 6.196], [2.521, 4.906, 6.792], [4.037, 6.512, 9.081], [9.197, 1.967, 9.749], [5.98, 4.152, 11.946], [7.835, 9.281, 12.034], [9.486, 2.993, 12.959], [8.53, 0.732, 10.535], [3.017, 7.679, 9.29], [6.165, 8.474, 14.563], [5.753, 4.734, 13.444], [4.399, 2.02, 8.089], [7.486, 9.611, 6.035], [3.682, 1.564, 9.54], [6.131, 1.508, 12.945], [3.052, 0.158, 9.719], [8.694, 8.775, 9.688], [7.993, 0.663, 5.894], [10.472, 0.589, 6.278], [8.596, 8.468, 5.621], [4.835, 0.946, 12.093], [9.158, 5.826, 10.486], [9.773, 7.464, 6.176], [3.448, 8.718, 5.132], [9.188, 4.302, 8.306], [2.046, 0.247, 13.116], [3.411, 1.947, 6.791], [7.02, 7.122, 14.475], [0.634, 7.739, 5.287], [1.38, 3.429, 10.49], [2.069, 1.305, 7.449], [1.344, 9.691, 12.082], [1.071, 4.977, 10.034], [7.755, 9.802, 10.508], [0.246, 6.2, 10.739], [8.342, 3.207, 10.403], [2.666, 6.396, 6.084], [0.243, 10.16, 8.674], [2.66, 9.835, 14.305], [2.796, 2.933, 9.876], [0.49, 7.753, 10.128], [9.349, 5.873, 6.104], [6.284, 9.786, 9.784], [2.146, 8.415, 14.932], [0.615, 6.426, 12.277], [8.902, 1.745, 8.172], [4.934, 1.804, 10.62], [9.834, 4.478, 6.817], [4.439, 5.702, 10.41], [0.505, 2.914, 13.341], [0.256, 2.345, 10.012], [1.863, 9.152, 6.972], [10.144, 7.732, 7.753], [6.03, 9.548, 5.262], [9.42, 3.087, 6.012], [0.948, 4.583, 6.966], [9.185, 1.55, 6.572], [3.348, 5.159, 8.15], [8.35, 4.67, 9.638], [7.209, 9.273, 7.598], [2.166, 7.961, 5.858], [7.025, 4.023, 14.179], [10.141, 8.656, 9.05], [8.564, 7.462, 14.126], [1.078, 0.036, 7.334], [4.611, 9.432, 7.441], [5.838, 8.989, 8.396], [5.655, 7.423, 8.784], [0.555, 8.261, 14.714], [2.761, 7.836, 18.94], [1.587, 4.282, 22.539], [4.296, 4.792, 14.091], [5.572, 0.914, 18.972], [4.026, 0.772, 22.588], [9.212, 0.634, 16.358], [3.086, 3.9, 18.859], [1.622, 2.535, 20.582], [7.891, 7.368, 18.356], [1.586, 0.782, 22.535], [6.839, 7.776, 22.539], [8.091, 0.923, 18.058], [5.464, 4.276, 21.065], [0.215, 4.278, 21.063], [8.132, 6.025, 22.163], [0.382, 10.176, 16.692], [6.689, 2.414, 18.488], [5.777, 9.535, 17.001], [0.666, 4.066, 16.51], [7.947, 4.73, 18.056], [4.029, 4.274, 22.589], [5.463, 0.774, 21.066], [9.276, 0.777, 22.591], [1.668, 2.474, 16.969], [1.624, 9.526, 20.581], [6.543, 2.988, 16.61], [9.279, 4.276, 22.589], [0.995, 1.388, 13.656], [0.409, 4.65, 18.702], [9.595, 2.529, 20.773], [0.689, 0.815, 19.027], [0.109, 7.762, 18.842], [8.13, 9.524, 22.164], [9.6, 9.53, 20.775], [4.347, 2.524, 20.776], [7.206, 9.421, 18.268], [5.599, 7.931, 19.011], [6.874, 6.027, 20.58], [9.598, 6.027, 20.77], [2.823, 7.061, 14.322], [2.403, 1.989, 18.666], [8.511, 9.241, 16.754], [7.894, 4.214, 16.006], [8.129, 2.526, 22.166], [4.348, 9.523, 20.773], [6.875, 9.521, 20.582], [6.838, 4.278, 22.536], [1.588, 7.775, 22.533], [6.802, 10.05, 13.58], [1.624, 6.023, 20.577], [9.464, 6.106, 18.424], [6.859, 6.159, 15.816], [4.349, 6.024, 20.773], [0.212, 0.78, 21.066], [5.688, 4.24, 19.011], [4.44, 6.336, 17.435], [9.722, 5.816, 16.449], [4.119, 8.809, 17.806], [1.276, 9.461, 18.317], [9.28, 7.775, 22.586], [1.006, 4.027, 14.463], [0.215, 7.776, 21.061], [5.467, 7.774, 21.066], [2.879, 6.024, 22.161], [2.878, 2.526, 22.164], [4.028, 7.774, 22.59], [6.265, 6.047, 18.3], [2.88, 9.523, 22.163], [6.872, 2.525, 20.583], [6.835, 0.775, 22.536], [2.602, 5.76, 18.594], [2.354, 9.057, 10.477], [6.822, 5.052, 9.549], [9.535, 7.825, 15.823], [6.204, 6.178, 11.096], [3.285, 1.181, 12.531], [2.041, 5.459, 13.404], [6.334, 6.308, 13.158], [2.088, 5.473, 16.67], [10.24, 8.136, 12.998], [3.754, 5.918, 15.649], [5.179, 3.87, 10.209], [9.427, 2.894, 16.18], [7.61, 2.864, 12.636], [3.074, 0.036, 18.244], [8.25, 0.434, 14.61], [2.568, 8.505, 16.504]]}, "notes_on_the_results": {"known_limit": "The melt's height was fixed by an assumed volume for each oxide, mostly near its crystal's, so the added thickness largely repeats that input, and says little about which volumes suit a glass. Also, the blank's own HfO₂ opens about two Si–O–Si bridges a cell, and leaves about four more oxygens on one Si, so a gain in bridges against the blank needn't mean that a layer makes any. "}, "run_times": ["melt and quench of 2 cells with the learned potential PET-MAD, 64 runs (160 atoms): 1,959 to 4,689 s each on 4 vCPUs (AMD EPYC, Intel Xeon).", "r²SCAN relaxation, 128 runs (160 atoms): 95 to 532 s each on 16 vCPUs (AMD EPYC, Intel Xeon).", "HSE06 single point, 4 runs (160 atoms): 400 to 609 s each on 16 vCPUs (AMD EPYC, Intel Xeon)."]}